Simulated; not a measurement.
{"formula": "SrRu2O6", "space_group": "P-31m", "property": "magnetic ground state among collinear orders", "method": {"name": "r²SCAN", "program": "dft", "known_error": "On insulators without a U in our tests, it told rightly whether a magnet has a net moment or is an antiferromagnet in 124 of 135, missed measured ordered moments by 0.4 μB on average, and gave an order to 9 of 22 that really have none."}, "notes": ["The moments are spins alone, and a site's is that within a sphere whose radius is about 0.4 of its atom's shortest bond. That holds only a third to three quarters of a 4d or 5d ion's spin."], "caution": "Some of these results are doubtful; see the notes after them.", "structure": {"cell": {"a": 5.216, "c": 5.254}, "sites": [["Sr", "1a", 0, 0, 0], ["Ru", "2d", "1/3", "2/3", 0.5], ["O", "6k", 0.379, 0, 0.2998]], "relaxed_in": "r²SCAN", "starting_structure": "a calculated one from the Materials Project"}, "values": {"magnetic_order": "antiferromagnetic", "kind_of_order_is_decided_in_this_method": true, "net_moment_μB_per_formula_unit": 0.0, "site_moments_μB": {"Ru": [1.41, -1.41]}, "list_of_orders": [{"order": "the ground state's order (spins opposed in all of the Ru–Ru pairs at 2.97 Å and all at 5.43 Å)", "energy_meV_per_magnetic_atom": -157}, {"order": "spins opposed in all of the Ru–Ru pairs at 2.97 Å and none at 5.43 Å", "energy_meV_per_magnetic_atom": -157}, {"order": "spins opposed in 2/3 of the Ru–Ru pairs at 2.97 Å and all at 5.43 Å", "energy_meV_per_magnetic_atom": -107}, {"order": "spins opposed in 2/3 of the Ru–Ru pairs at 2.97 Å and none at 5.43 Å", "energy_meV_per_magnetic_atom": -106}, {"order": "parallel spins", "energy_meV_per_magnetic_atom": 0}]}, "measured": ["The measured magnetic order is antiferromagnetic, in a G-type pattern, at 40 K, by neutron diffraction, on a powder (Tian et al., arXiv:1504.03642, 2015).", "The measured ordered moment of its Ru atoms is about 1.4 μB (quoted by Okamoto et al., arXiv:1703.04926, 2017).", "A real order can be non-collinear, or repeat over a longer distance than any of the few arrangements that are calculated.", "An ordered moment that is measured by neutrons includes the orbital part, and in an antiferromagnet is lowered by zero-point fluctuations of the spins, while a calculated one is the spin within a sphere."], "ground_state": {"method": "r²SCAN", "program": "dft", "energy_above_hull_meV_per_atom": 0}, "notes_on_the_results": {"notes": ["By their coarse meshes of k-points, the list's energies can be several meV off.", "Spins are opposed in all of the Ru–Ru pairs at 3.01 Å.", "This is the lowest state found from nine collinear starts. The list's distances and energies, per Ru, are from rougher runs with fewer k-points, on the structure relaxed from parallel spins. With the two compared states relaxed and with the full k-points, this state lies 207 meV per Ru below parallel spins. The list leaves out further states, from −63 up.", "Without a U, the gap in r²SCAN of a compound with moments on an open d shell can be several times too narrow.", "The ground state leaves out spin–orbit coupling, which is strong on Ru, and can change or remove the moments, and with them the order and any gap."]}}